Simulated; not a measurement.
{"formula": "SrBi3", "space_group": "Pm-3m", "property": "relaxed structure and formation energy", "method": {"name": "r²SCAN+rVV10", "program": "our DFT code", "known_error": "On compounds with a large volume per atom in our tests, it missed measured formation enthalpies by 0.06 eV per atom and volumes by 1.7% on average. Its competing phases and elements may have used any of our builds. Put on one zero, their energies agreed within 0.13 meV per atom in nine of ten, but about one magnetic run in fifty ended in another state."}, "notes": ["A learned potential took the relaxation's first steps, and DFT finished it. No distortion of lower symmetry was looked for, except any that an order of spins or orbitals brings, so the crystal may be unstable against one.", "The values with spin–orbit coupling rest on a further run, with no atom moved. All the others leave it out.", "The hull is built from a list of measured and predicted phases of these elements, in the same method. Most of those were relaxed by a learned potential and then loosely by DFT, which in a few left the potential's cell as it was.", "Without spin–orbit coupling, which lowers free atoms of Tl, Pb, Bi and Po, the cohesive energy is too high.", "The states at the Fermi level are averaged over about 0.1 eV.", "The formation energy is relative to fcc Sr (ferromagnetic in r²SCAN+rVV10, unlike the real metal; the moments lower that metal by about 8 meV per Sr atom) and rhombohedral Bi."], "values": {"formation_energy_eV_per_atom": -0.509, "energy_above_hull_meV_per_atom": 35, "cohesive_energy_eV_per_atom": 2.91, "band_gap_eV": 0.0, "states_at_fermi_level_per_eV_per_atom": 0.42, "unenhanced_sommerfeld_coefficient_mJ_per_K2_per_mol_of_atoms": 0.99, "density_g_per_cm3": 9.38, "volume_Å3_per_atom": 31.61, "magnetic_order": "none", "formation_energy_with_spin_orbit_eV_per_atom": -0.51, "band_gap_with_spin_orbit_eV": 0.0, "states_at_fermi_level_with_spin_orbit_per_eV_per_atom": 0.48, "dimensions_of_bonding": 3, "is_polar": false, "nearest_neighbours_Å": {"Sr–Bi": 3.55}, "neighbours": {"Sr": "12 Bi at 3.55 Å [cuboctahedron]", "Bi": "4 Sr at 3.55 Å and 8 Bi at 3.55 Å [cuboctahedron]"}, "lowest_mixture_of_other_formulas": [{"formula": "SrBi2", "space_group": "P2_1/m", "share_of_atoms": 0.75, "formation_energy_eV_per_atom": -0.726, "structure_is_by_analogy": true}, {"formula": "Bi", "share_of_atoms": 0.25}], "energy_above_that_mixture_meV_per_atom": 35}, "measured": ["The measured superconducting critical temperature is 5.75 K, by magnetisation and heat capacity, on a single crystal (Shao et al., arXiv:1510.05719, 2015).", "The measured Sommerfeld coefficient is 10.25 mJ/K² per mole of formula units, from the heat capacity, on a single crystal (Shao et al., arXiv:1510.05719, 2015).", "Measured: Sommerfeld coefficient 2.56 mJ/(K² mol of atoms) (from the heat capacity, on a single crystal).", "Measured: band gap 0 eV (L1_2, a metal, no gap)."], "structure": {"cell": {"a": 5.019}, "sites": [["Sr", "1a", 0, 0, 0], ["Bi", "3c", 0, 0.5, 0.5]], "relaxed_in": "r²SCAN+rVV10", "before_relaxation": {"source": "a calculated one from the Materials Project", "space_group": "Pm-3m", "cell": {"a": 5.052}, "sites": [["Sr", "1a", 0, 0, 0], ["Bi", "3c", 0, 0.5, 0.5]]}}, "repeats": [{"of": "relaxation and ground state", "report": ["VASP relaxed SrBi₃ again in r²SCAN+rVV10, from our DFT code's structure but with its own starting spins, with VASP's own PAW files and energies of the elements. Our DFT code's values are in brackets.", "It has space group Pm-3m, with a = 5.021 Å (5.019 Å).", "Formation energy: −0.507 eV per atom (−0.509).", "Volume: 31.65 Å³ per atom (31.61).", "Gap: 0.00 eV (0.00)."], "run_times": {"this_calculation": ["The learned potential PET-OMat, finite-difference Hessian to precondition DFT's relaxation, 2 runs (4 atoms): 8 to 12 s each on 4 vCPUs."]}}], "notes_on_the_results": {"notes": ["Another structure of this formula, one built by analogy with a form of SrAs₃, in space group C2/m, lies 4 meV per atom above the crystal, which counts as a tie, and its volume is about 9% larger.", "The relaxed crystal is itself among the listed phases, one from the Materials Project, and the Materials Project or the COD lists a sample in its space group.", "No moments survive from a start with parallel spins."]}, "run_times": {"relaxation_and_ground_state": ["Our DFT code, r²SCAN+rVV10 single point, 3 runs (4 atoms): from 3 s (256 k-points, light settings) to 5 s (256 k-points, spin-polarised, light settings) on 4 vCPUs, summing to 12 s.", "Our DFT code, r²SCAN+rVV10 relaxation, 2 runs (4 atoms, 4 steps): 7 s (500 k-points) and 12 s (13×13×13 k-mesh) on 4 vCPUs.", "Our DFT code, r²SCAN+rVV10 single point with band energies (4 atoms, 500 k-points, bands at 100 k-points): 9 s on 4 vCPUs (Intel Xeon 6975P-C).", "Our DFT code, r²SCAN+rVV10 single point with density of states (4 atoms, 1,024 k-points): 6 s on 4 vCPUs (AMD EPYC 9R45).", "Our DFT code, r²SCAN+rVV10+SOC single point with density of states (4 atoms, 1,024 k-points): 15 s on 4 vCPUs (Intel Xeon Platinum 8488C).", "Together these used 4.1 vCPU-minutes."]}}